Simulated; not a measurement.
{"step": "cyclo[CH(SiI)CHCHCHCH]* → (Cp)* + SiI*", "abbreviations": {"Cp": "cyclopentadienyl, C5H5"}, "face": "TiSi(210)", "about": "Part of a network of reactions for the thermal atomic layer deposition of TiSi on itself. The slab was cut from the crystal at rev-vdW-DF2's lattice (a = 6.520, b = 3.632, c = 4.994 Å), and is 8.2 Å thick, with its lowest 56% of atoms held and Si outermost. In rev-vdW-DF2 it had the lowest surface energy of 38 endings of 9 low-index faces that aren't polar, each in its smallest cell, at chemical potentials midway between those of the film's equilibria with its two neighbouring solids. In rev-vdW-DF2's tests of this slab with Cl, CO and an adatom, a finer k-mesh than the energies' moved an energy of adsorption by up to 0.005 eV (0.3%), a wider cell (where the site was the same) by 0.006 eV (0.4%), and more held layers by 0.03 eV (1.6%), where the percentages are of those energies' mean size.", "method": "Plane-wave PAW DFT in our DFT code. rev-vdW-DF2 made the structures and vibrations, from starts that learned potentials proposed, and r²SCAN+rVV10, optB88-vdW and RPBE are single points on those structures. optB88-vdW is close kin to rev-vdW-DF2, so their agreement shows little, and RPBE has no dispersion, so it binds large fragments too weakly. A star marks what is adsorbed. Each fragment is alone in its cell on a clean face, where a film that grows is crowded and rough. Energies are electronic, with no zero-point energy unless they say so. The slab is Ti32Si32, with its lowest 36 atoms held, in a cell of 0.97 nm² by 25 Å, with a dipole correction. Its k-mesh is 2×2 shifted for structures and 3×3 shifted for energies, which are extrapolated from a Gaussian smearing of 0.2 eV. Each energy had a search for lower electronic states. rev-vdW-DF2's also tested for a magnet, and the other methods have spin only where it found one. Wavenumbers are with the slab held still, so by the reduced mass the stretch of a bond to one of its atoms is too low, by up to about half where that atom is much the lighter. Reactants and products are each at their lowest found, and apart, from runs that aren't among those timed here. Atoms count as bonded within 1.22 times the sum of their covalent radii plus 0.1 Å, and hollows of different stacking aren't told apart.", "search": "The learned potential PET-MAD began 18 scans and 40 guesses with the bonds half made, and refined the lowest, which it also tried at 24 other places. Another learned potential climbed from 32 copies of the lowest tops. DFT tried 4 of the lowest paths, and a lower one may exist. Moves between sites and conformers are taken to be faster than the step. One calculator jumped between all these structures, which is the likely cause of any warning on its trajectory's energy.", "known_errors": ["Against 15 barriers of small molecules on Ru, Rh, Ir and NiAl, derived from measurements (three are those of functionals that match molecular beams, one of them RPBE), the mean absolute error was 0.41 eV (46% of the mean size) in rev-vdW-DF2, 0.50 (55%) in r²SCAN+rVV10, 0.35 (39%) in optB88-vdW and 0.16 (18%) in RPBE. On average rev-vdW-DF2 put the 7 from the gas 0.56 eV (77%) too low, the 5 splittings on the surface 0.29 eV (31%) too low and the 3 recombinations 0.28 eV (22%) too high. In rev-vdW-DF2, 29 differences between them of over 0.2 eV (0.87 on average) were 58% off, and 86% had the right sign. So rev-vdW-DF2 missed our pass mark (0.2 eV and 25%, with differences under 50% off and 85% right in sign). RPBE met it. Trends between faces are barely tested. No measured case had a halogen, a precursor or a large ligand, or was on Mo or a silicide.", "A random 162 steps were searched again on PET-MAD alone, about three times as hard and from another seed. In rev-vdW-DF2 its top was over 0.1 eV lower (about 14% of a typical barrier) in 24, and that much higher in 11. Only 10 of the lower ones were converged saddles that lead to the products, and those were at most 0.5 eV lower.", "As a test of the program alone, VASP made r²SCAN+rVV10 single points on the same structures for 1099 steps of smaller fragments without spin. Its barriers differed from our DFT code's by a mean 0.004 eV (0.6% of their mean size), and by at most 0.03."], "outcome": "The top is a saddle that was converged on DFT's forces, with a negative curvature along its mode. DFT relaxations from its two sides gave the structures before and after it. Those could stop at 0.05 eV/Å, so either may be a shelf and no true minimum. The saddle's mode hardly changes the reacting Si–C distance, so it's mainly another motion, such as a turn, a slide or an approach to the slab.", "top_above_the_reactants_eV": {"rev-vdW-DF2": 0.32, "r²SCAN+rVV10": 0.48, "optB88-vdW": 0.43, "RPBE": 0.6, "range": "0.28 eV, 61% of their mean size (0.16 eV without RPBE)"}, "reaction_energy_eV": {"rev-vdW-DF2": -0.26, "r²SCAN+rVV10": -0.12, "optB88-vdW": -0.2, "RPBE": -0.18, "range": "0.14 eV, 74% of their mean size (0.14 eV without RPBE)", "signs": "agree"}, "rates": {"about": "By transition-state theory, at kT/h over the highest in free energy of the top and the two sides, with no tunnelling, diffusion or count of equivalent paths. Where two fragments meet, a constant is per site, and is to be multiplied by both coverages. The adsorbate's atoms vibrate harmonically on a rigid slab, with imaginary modes and those under 50 cm⁻¹ raised to that, which understates the entropy of what is loosely bound.", "°C": [200, 300, 400], "forward": {"rev-vdW-DF2_zero_point_change_to_the_top_eV": -0.03, "rev-vdW-DF2_prefactor_over_the_top_at_300_°C_per_s": "7.2e+11", "log10_rate_constant_per_s": {"rev-vdW-DF2": [8.7, 9.2, 9.6], "r²SCAN+rVV10": [7.0, 7.9, 8.5], "optB88-vdW": [7.6, 8.3, 8.9], "RPBE": [5.7, 6.8, 7.5], "range": [3.0, 2.4, 2.1], "range_without_RPBE": [1.7, 1.3, 1.1]}}, "backward": {"rev-vdW-DF2_zero_point_change_to_the_top_eV": -0.05, "rev-vdW-DF2_prefactor_over_the_top_at_300_°C_per_s": "6.8e+11", "log10_rate_constant_per_s": {"rev-vdW-DF2": [6.2, 7.2, 7.9], "r²SCAN+rVV10": [6.1, 7.1, 7.8], "optB88-vdW": [5.7, 6.8, 7.5], "RPBE": [4.1, 5.4, 6.4], "range": [2.1, 1.8, 1.5], "range_without_RPBE": [0.5, 0.4, 0.4]}}}, "in_rev-vdW-DF2": {"apart": {"cyclo[CH(SiI)CHCHCHCH]*": "I to 1 Ti; Si to 1 Si and 2 Ti", "(Cp)*": "C to 1 Ti (×5)", "SiI*": "Si to 1 Si and 2 Ti; I to 1 Ti"}, "along_the_path": {"before": {"eV_against_the_top_on_the_structures_mesh": -0.18, "parting_Si2–C3_Å": 1.95, "bonded": "I to 1 Ti; Si to 2 Si and 1 Ti; C to 1 Si; C to 2 Ti; C to 1 Ti (×2)"}, "top": {"eV_against_the_top_on_the_structures_mesh": 0.0, "parting_Si2–C3_Å": 2.01, "bonded": "I to 1 Ti; Si to 1 Si and 3 Ti; C to 1 Ti (×5)"}, "after": {"eV_against_the_top_on_the_structures_mesh": -0.21, "parting_Si2–C3_Å": 2.8, "bonded": "I to 1 Ti; Si to 1 Si and 3 Ti; C to 1 Ti (×5)"}}, "at_the_top": {"bonds_to_the_slab_Å": {"I1–Ti(s)": [2.94], "Si2–Ti(s)": [2.38, 3.04, 3.16], "Si2–Si(s)": [2.69], "C3–Ti(s)": [2.65], "C5–Ti(s)": [2.42], "C7–Ti(s)": [2.36], "C9–Ti(s)": [2.4], "C11–Ti(s)": [2.44]}, "own_bonds_Å": {"I1–Si2": 2.65, "Si2–C3": 2.01, "C3–C5": 1.5, "C5–C7": 1.44, "C7–C9": 1.42, "C3–C11": 1.49, "C9–C11": 1.4}, "bader_charge_e": -0.86, "bader_charges_e": {"I1": -0.48, "Si2": 0.54, "C3": -0.53, "C5": -0.22, "C7": -0.16, "C9": -0.12, "C11": -0.17}, "work_function_eV": {"clean": 4.59, "with_it": 4.0}, "d_band_centre_of_the_bonded_atoms_when_clean_eV": 1.03, "largest_move_of_a_slab_atom_Å": 0.53, "wavenumbers_cm-1": "36 51 65 83 94 149 174 188 259 292 306 355 547 602 744 761 763 794 828 876 904 934 983 1026 1046 1058 1160 1229 1316 1370 1402 2858 3092 3101 3111 3130", "structure_Å": "I1 0.00 0.00 2.61; Si2 0.29 2.32 1.36; C3 -0.91 3.47 2.50; H4 -0.53 3.22 3.52; C5 -0.75 4.91 2.10; H6 0.13 5.48 2.40; C7 -2.05 5.50 2.00; H8 -2.25 6.57 1.95; C9 -3.03 4.48 2.17; H10 -4.11 4.63 2.14; C11 -2.38 3.25 2.35; H12 -2.87 2.31 2.59; Ti(s) 0.42 -0.38 -0.28; Si(s) -1.23 1.50 -0.71; Ti(s) 1.12 2.66 -0.85; Ti(s) -1.86 4.09 0.11"}}, "doubts": ["Some of these results are doubtful; see the notes after them."], "notes_on_the_results": {"doubts": ["On a rigid slab the saddle has no imaginary mode, so its lowest one is left out of the rates."]}, "run_times": ["a search for a fragment's poses with the learned potential PET-MAD (76 atoms): 546 s on 16 vCPUs (AMD EPYC).", "a search for a step's saddles with the learned potential PET-MAD (76 atoms): 674 s on 16 vCPUs (Intel Xeon).", "rev-vdW-DF2 search for a saddle and its ends in our DFT code, with the learned potential PET-MAD choosing the steps, 2 runs (76 atoms): 770 to 1,469 s each on 16 vCPUs (Intel Xeon).", "rev-vdW-DF2 relaxation of a slab in our DFT code (64 atoms): 52 s on 16 vCPUs (Intel Xeon).", "rev-vdW-DF2 single point on a slab in our DFT code, with a search for lower electronic states, 3 runs (64 to 76 atoms): 60 to 983 s each on 16 vCPUs (AMD EPYC, Intel Xeon).", "r²SCAN+rVV10 single point on a slab in our DFT code, with a search for lower electronic states, 2 runs (64 to 76 atoms): 145 to 346 s each on 16 vCPUs (AMD EPYC, Intel Xeon).", "optB88-vdW single point on a slab in our DFT code, with a search for lower electronic states, 2 runs (64 to 76 atoms): 58 to 72 s each on 16 vCPUs (Intel Xeon).", "RPBE single point on a slab in our DFT code, with a search for lower electronic states, 2 runs (64 to 76 atoms): 32 to 74 s each on 16 vCPUs (AMD EPYC, Intel Xeon).", "searches for saddles and their ends with a learned potential, and not DFT (76 atoms): 32 s on one shared H100.", "rev-vdW-DF2 force constants of an adsorbate by finite differences in our DFT code, 2 runs (76 atoms): 442 to 1,011 s each on 16 vCPUs (AMD EPYC, Intel Xeon)."]}